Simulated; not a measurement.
{"formula": "TlGeI3", "space_group": "Pnma", "property": "band gap", "method": {"name": "HSE06, without phonons or spin–orbit coupling, but for the values that name the coupling", "program": "dft", "known_error": "In our tests on 56 compounds of Tl, Pb or Bi, HSE06 without spin–orbit coupling missed the measured gap by 0.5 eV on average, and was usually too wide."}, "notes": ["HSE06's band edges were sought on its k-mesh, at points where the ground state's bands lie at or near their edges, and where its own levels pointed to a narrower gap. So a place that symmetry doesn't fix is usually taken from those bands, and is only rough.", "The change that spin–orbit coupling makes to the gap is from HSE06 made self-consistent with it.", "HSE06's band edges weren't searched for again with the coupling, so its gap with that may really be narrower.", "If this is a halide perovskite, its gap with the coupling is far too narrow: in our tests by 0.5 eV with germanium, and in static cubic cells by 1.1 to 2.1 with tin and 1.5 with lead.", "Coordinates of k are in the reciprocal axes of the conventional cell."], "caution": "The crystal's structure or ground state is in some doubt; see the notes after the results.", "structure": {"cell": {"a": 10.13, "b": 4.364, "c": 16.224}, "sites": [["Tl", "4c", 0.0629, 0.25, 0.172], ["Ge", "4c", 0.3375, 0.25, 0.9406], ["I", "4c", 0.2083, 0.25, 0.7853], ["I", "4c", 0.3364, 0.25, 0.5082], ["I", "4c", 0.4788, 0.25, 0.114]], "relaxed_in": "r²SCAN+rVV10", "starting_structure": "a calculated one from the Materials Project"}, "values": {"band_gap_eV": 2.48, "gap_type": "indirect", "valence_top_at": "near k = (0, 0.17, 0)", "conduction_bottom_at": "zone-boundary point k = (0.5, 0, 0)", "least_direct_gap_eV": 2.56, "least_direct_gap_at": "near k = (0.42, 0, 0)", "band_gap_with_spin_orbit_eV": 2.29, "least_direct_gap_with_spin_orbit_eV": 2.38}, "ground_state": {"method": "r²SCAN+rVV10", "program": "dft", "energy_above_hull_meV_per_atom": 0, "band_gap_eV": 2.09, "band_gap_with_spin_orbit_eV": 1.91, "magnetic_order": "none"}, "notes_on_the_results": {"notes": ["The remaining notes are on the crystal's structure and ground state.", "Only estimates put some other structures of this formula higher, so one may still be lower. They rest partly on a stored DFT result in the DFT code's r²SCAN, shifted by a fit to the scale of the DFT code's r²SCAN+rVV10, and partly on a structure that a learned potential relaxed, and DFT didn't.", "The ground state's band edges weren't searched for again with spin–orbit coupling, so its gap with that may be too wide."]}, "run_times": {"this_property": ["HSE06 single point with band energies (20 atoms, 20 k-points, bands at 10 k-points): 52 s on 32 vCPUs (AMD EPYC).", "HSE06 single point with band energies (20 atoms, 6 k-points, bands at 4 k-points): 34 s on 16 vCPUs (AMD EPYC).", "HSE06+SOC single point with band energies (20 atoms, 6 k-points, bands at 4 k-points): 2.3 min on 32 vCPUs (AMD EPYC).", "Together these used 1.8 vCPU-hours."]}}